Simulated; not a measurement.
{"formula": "Sr4Pt2Zn3", "space_group": "C2/m", "property": "Bader charges", "method": {"name": "r²SCAN, with Bader's analysis of the density", "program": "our DFT code", "known_error": "In our tests on over 100 crystals, our DFT code's and VASP's mean charges of an element differed by 0.01 e in the median, and by about 0.3 e at most, in perchlorates, where our DFT code's match a calculation with all the electrons."}, "notes": ["Sites are numbered by element in the order of the structure's list, and are given only where an element's atoms differ by 0.05 e or more.", "A Bader charge is not an oxidation state: in a salt it's usually smaller, and in an alloy it also counts how the atoms share the space.", "Our own script averages the atoms' charges, and gives any maximum of the density on a bond between two like atoms of a non-metal or metalloid to those atoms.", "Electrons between the atoms, as in an electride, count as an atom's unless the density has a maximum there.", "The values leave out spin–orbit coupling."], "structure": {"cell": {"a": 16.507, "b": 4.169, "c": 7.537, "beta": 108.95}, "sites": [["Sr", "4i", 0.2332, 0, 0.1917], ["Sr", "4i", 0.4275, 0, 0.6335], ["Pt", "4i", 0.4046, 0, 0.0434], ["Zn", "2a", 0, 0, 0], ["Zn", "4i", 0.0966, 0, 0.7578]], "relaxed_in": "r²SCAN", "starting_structure": "a calculated one from the Alexandria database"}, "values": {"mean_charges_e": {"Sr": 1.14, "Pt": -1.63, "Zn": -0.44}, "charges_of_unlike_sites_e": {"Sr1": 1.09, "Sr2": 1.2, "Zn1": 0.02, "Zn2": -0.67}, "mean_basin_volumes_Å3": {"Sr": 25.4, "Pt": 31.5, "Zn": 26.9}}, "ground_state": {"method": "r²SCAN", "program": "our DFT code", "energy_above_hull_meV_per_atom": 60, "magnetic_order": "none"}, "run_times": {"this_property": ["Our DFT code, r²SCAN single point with Bader charges (9 atoms, 432 k-points): 18 s on 16 vCPUs (AMD EPYC)."]}}